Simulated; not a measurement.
{"formula": "TbScS3", "space_group": "Pnma", "property": "effective masses", "method": {"name": "r²SCAN without spin–orbit coupling or phonons, as the bare bands' conductivity masses, averaged over each edge's carriers at 300 K", "program": "Our DFT code and BoltzTraP2 26.3.1", "known_error": "We have no test with 4f electrons in the core, and in our tests against HSE06 with spin–orbit coupling, r²SCAN's mean masses were 8% off for the electrons of 12 semiconductors and 13% off for the holes of nine, which were mostly too light."}, "notes": ["A carrier's mass is the harmonic mean over directions.", "The distance to the next band is the least at one k-point, among the states within 0.1 eV of the edge.", "Real 4f levels, which are left out, can lie within the gap, and then take the place of a band edge.", "Coordinates of k are in the reciprocal axes of the conventional cell.", "The remaining notes are on the crystal's structure and ground state.", "Tb is calculated as trivalent, with its 4f electrons held in the core, so their moment and levels are left out. Its PAW file is pslibrary's, regenerated with an added f projector that was set by agreement with VASP.", "The gap in r²SCAN is usually too narrow, but the 4f levels that are left out, above all Pr's and Tb's, can really lie inside a wide gap, and make the real one narrower still."], "structure": {"cell": {"a": 7.024, "b": 9.514, "c": 6.389}, "sites": [["Tb", "4c", 0.1002, 0.25, 0.4598], ["Sc", "4a", 0, 0, 0], ["S", "4c", 0.4533, 0.25, 0.6427], ["S", "8d", 0.1849, 0.5697, 0.6764]], "relaxed_in": "r²SCAN", "starting_structure": "a calculated one from the Materials Project"}, "values": {"electron_mass_mₑ": 1.3, "electron_masses_by_direction_mₑ": {"along c": 0.92, "along b": 1.3, "along a": 2.4}, "electron_density_of_states_mass_mₑ": 2.5, "effective_density_of_conduction_states_at_300_K_per_cm3": 9.7e+19, "conduction_bottom_at": "zone-boundary point k = (0.5, 0, 0.5)", "distance_to_the_next_conduction_band_eV": 0.0, "hole_mass_mₑ": 0.65, "hole_masses_by_direction_mₑ": {"along b": 0.29, "along c": 1.4, "along a": 2.0}, "hole_density_of_states_mass_mₑ": 0.86, "effective_density_of_valence_states_at_300_K_per_cm3": 2e+19, "valence_top_at": "Γ", "distance_to_the_next_valence_band_eV": 0.09}, "ground_state": {"method": "r²SCAN", "program": "our DFT code", "energy_above_hull_meV_per_atom": 0, "magnetic_order_without_4f_moments": "none"}, "notes_on_the_results": {"notes": ["Two bands meet at the conduction bottom, to within 5 meV."]}, "run_times": {"this_property": ["Our DFT code, r²SCAN single point with band energies, 6 runs (20 atoms, 24 k-points): from 11 s (bands at 30 k-points) to 50 s (bands at 320 k-points) on 16 vCPUs (Intel Xeon), summing to 2.8 min.", "BoltzTraP2, band interpolation and Boltzmann transport (20 atoms, 7 bands, 660 irreducible k-points): 13 s on 4 vCPUs (AMD EPYC).", "Together these used 46 vCPU-minutes."]}}